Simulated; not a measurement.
{"material": "amorphous Y₀.₈Zr₀.₂O₁.₆ on Si", "family": "amorphous insulators on silicon, germanium and other cubic channels", "design": {"channel": "Si", "host": "Y", "guest": "Zr", "share": 0.2, "nitrogen": 0}, "what": "band alignment of amorphous Y₀.₈Zr₀.₂O₁.₆ and Si(001), as the mean of 10 stacks", "method": "A stack is periodic, with two abrupt interfaces on Si(001), and has no native oxide, interlayer, hydrogen or fixed charge. The insulator has just enough extra anions to take the electrons of the faces' cut bonds. The insulator was melted and quenched between the faces by the learned potential PET-MAD, with every mass set to 25 u, under restraints that keep the channel whole, its back bonds free of anions, the anions apart and the film unpolarised. Then r²SCAN relaxed it for up to about eight steps at one k-point, with the channel's inner planes held, and lined up the two sides by the potentials at their atoms. The insulator's edges are medians over 6 cells of the glass alone, which PET-MAD quenched and r²SCAN relaxed. They are from PBE0 with 1/ε∞ of exact exchange, in one snapshot of PET-MAD's zero-point and 300 K vibrations. The channel's edges are HSE06's at r²SCAN's lattice, with the valence edge raised as spin–orbit coupling raises r²SCAN's. The code is our DFT code, but for the channel's lattice and spin–orbit shift and the glass's ε∞, which are VASP's. The optical permittivity is from r²SCAN in VASP.", "check_against_measurements": {"summary": "This method failed its check, against internal photoemission from one group on 12 channels and photoemission from seven groups on silicon. Between channels, a change in the insulator's conduction edge over the channel's valence edge was 0.68 eV off (root mean square), where 0.5 was allowed and predicting no change gives 0.70. A change of insulator was 0.69 eV off for electrons, against 0.64, and 0.87 for holes, against 0.92. Without silica, both were about twice as far off as predicting no change. Against internal photoemission, the conduction edges of insulators other than silica lay 0.5 eV too low on silicon, on average, and 0.5 eV too high on germanium. Barriers for holes were 0.7 eV too high on average, and Al₂O₃'s and HfO₂'s on silicon 0.9 to 2.3 eV too high. Nine of the alloy channels weren't compared, SiGe among them. The channel's gap, which the barrier for electrons subtracts, is unchecked, as are the density, the permittivity and the bonds.", "properties": {}}, "caveats": ["The potential feels no long-range field, and it sets where the ions near the interface end up, and so the interface's dipole. Melting eight pairs again in r²SCAN moved their mean barriers by up to 0.7 eV, and the standard errors leave that out.", "A stack has a gap if r²SCAN gives it over 0.3 eV at its one k-point. The others are averaged in, and the mean is unsound if they are the majority.", "By our own rule, a cell is partly crystallised if its cations' strongest Bragg peak is over half a perfect crystal's. Glassy ones have 0.15 to 0.4 of it, and some lie between.", "The hybrid's gaps of these glasses can miss those of real films by about 2 eV either way. Silica's is 9.9 eV against a measured 8.9 (Afanas'ev and Stesmans, 2000)."], "against_photoemission": "This very pair wasn't compared. In the check's Y₂O₃ on Si, the insulator's conduction edge over the channel's valence edge is 0.13 eV below the median of 2 series of measurements (whose values span 0.4 eV), and the barrier for holes is 0.14 eV below the median of 2 series of measurements (whose values span 0.8 eV). This design may miss by another amount.", "percent_of_stacks_with_a_gap": 100.0, "channel_gap_ev": 1.117, "values": {"electron_barrier_ev": 1.577, "hole_barrier_ev": 2.912, "insulator_gap_ev": 5.606, "density_g_cm3": 5.006, "optical_permittivity": 3.88}, "standard_errors_of_sampling": {"electron_barrier_ev": 0.082, "hole_barrier_ev": 0.076, "insulator_gap_ev": 0.072, "density_g_cm3": 0.031, "optical_permittivity": 0.022}, "standard_deviation_between_stacks_ev": 0.191, "with_the_glass_edges_from": {"r2scan": {"electron_barrier_ev": 1.2, "hole_barrier_ev": 1.868}, "hse06": {"electron_barrier_ev": 1.479, "hole_barrier_ev": 2.591}, "dielectric_dependent_pbe0_at_rest": {"electron_barrier_ev": 1.854, "hole_barrier_ev": 3.03}}, "partly_crystallised_but_counted_with_the_rest": {"stacks": "1 of 10", "cells_of_the_glass": "0 of 6"}, "definitions": "The barrier for holes is the channel's valence edge less the insulator's, and that for electrons is the insulator's conduction edge less the channel's. By our own rule, the glass's valence edge passes over one filled level for every 20 anions, which in oxides usually puts it 0.2 to 0.7 eV under the highest, and with nitrogen can put it further. Its conduction edge passes over up to as many empty levels that are spread over fewer than ten atoms.", "run_times": ["r²SCAN and HSE06 on the channel's crystal in our DFT code (8 atoms): 26 s on 16 vCPUs (Intel Xeon).", "melt, quench and vibrations of the glass with PET-MAD, 6 runs (104 atoms): 812 to 2,100 s each on 4 vCPUs (AMD EPYC, Intel Xeon).", "r²SCAN relaxation of the glass in our DFT code, 6 runs (104 atoms): 89 to 534 s each on 16 vCPUs (AMD EPYC).", "levels of the glass in our DFT code, once with HSE06 and twice with dielectric-dependent PBE0, 6 runs (104 atoms): 220 to 393 s each on 16 vCPUs (AMD EPYC).", "melt and quench of the insulator on the channel with PET-MAD, 10 runs (208 atoms): 430 to 1,037 s each on 16 vCPUs (AMD EPYC, Intel Xeon).", "r²SCAN relaxation of the stack in our DFT code, 10 runs (208 atoms): 125 to 345 s each on 16 vCPUs (Intel Xeon)."]}